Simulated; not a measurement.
{"formula": "MnRhPdSn", "space_group": "I-4m2", "property": "orbital make-up of the electronic states", "method": {"name": "r²SCAN, with Löwdin's projections of the states", "program": "our DFT code", "known_error": "In our tests on 61 crystals, our DFT code and VASP agreed within 0.05 eV on a centre and 1 point on a share nine times in ten, but another choice of orbitals often changes a share by 10 to 60% of itself, and typically moves a centre by 0.1 eV, or by 0.3 for an early metal's d and 0.7 for a metal's p."}, "notes": ["Our DFT code projects the states on free atoms' orbitals, made orthogonal by Löwdin's method, and our own script averages over energy, so counts and shares are approximate.", "A shell's centre is the mean energy of the middle 80% of its filled states, over all its element's atoms, and its marks are the means around their 10% and 90% points. Its count includes its share of the bonds, so a formally empty shell has one too.", "Energies are from the Fermi level, and states are counted down to −12 eV, or −17 for Sn 5s and Sn 5p. A shell may have gaps between its marks, so its centre is a mean and needn't be a level. Weight in a distant band can pull a mark far out, and the centre too.", "Densities of states are of both spins, and are converged to about 5%, except beside narrow peaks and in dips. Those at the Fermi level are averaged over about 0.1 eV, so beside a steep edge they take in its tail.", "The rest of the states lies in shells that aren't named, such as most elements' outer s, or in no orbital, as between the atoms. Most metals' empty p shells aren't projected on, so their neighbours' counts and shares take in part of that weight.", "These states are calculated without spin–orbit coupling, which would split Sn 5p.", "The remaining notes are on the crystal's structure and ground state.", "r²SCAN can give a metal moments that are too large, or that the real one lacks, and can choose the wrong order."], "caution": "The crystal's structure or ground state is in some doubt; see the notes after the results.", "values": {"filled_shells": {"Mn 3d": {"electrons_per_atom": 5.5, "centre_eV": -3.43, "lower_mark_eV": -5.0, "upper_mark_eV": -1.6}, "Rh 4d": {"electrons_per_atom": 8.6, "centre_eV": -2.65, "lower_mark_eV": -4.9, "upper_mark_eV": -1.1}, "Pd 4d": {"electrons_per_atom": 9.4, "centre_eV": -3.78, "lower_mark_eV": -5.4, "upper_mark_eV": -1.9}, "Sn 5s": {"electrons_per_atom": 1.4, "centre_eV": -8.7, "lower_mark_eV": -10.0, "upper_mark_eV": -3.4}, "Sn 5p": {"electrons_per_atom": 2.9, "centre_eV": -4.25, "lower_mark_eV": -6.3, "upper_mark_eV": -1.0}}, "states_at_the_fermi_level_per_eV_per_atom": 0.36, "mean_states_per_eV_per_atom_in_ranges_from_the_fermi_level": {"−1.5 to 0 eV": 0.53, "−0.3 to 0 eV": 0.37, "0 to 0.3 eV": 0.43, "0 to 1.5 eV": 0.52}, "shares_at_the_fermi_level_percent": {"Rh 4d": 35, "Sn 5p": 24, "Pd 4d": 13, "Mn 3d": 12, "Sn 5s": 3, "the rest": 12}, "states_at_the_fermi_level_per_eV_per_atom_of_its_element": {"Mn 3d": 0.18, "Rh 4d": 0.51, "Pd 4d": 0.19, "Sn 5s": 0.04, "Sn 5p": 0.35}}, "structure": {"cell": {"a": 4.598, "c": 5.972}, "sites": [["Mn", "2a", 0, 0, 0], ["Rh", "2c", 0, 0.5, 0.25], ["Pd", "2d", 0, 0.5, 0.75], ["Sn", "2b", 0, 0, 0.5]], "relaxed_in": "r²SCAN", "starting_structure": "a calculated one from the Alexandria database"}, "ground_state": {"method": "r²SCAN", "program": "our DFT code", "energy_above_hull_meV_per_atom": 43, "magnetic_order": "antiferromagnetic", "kind_of_order_is_decided_in_this_method": false}, "notes_on_the_results": {"notes": ["Within 1.5 eV of the Fermi level the density of states, per eV and atom and averaged over about 0.1 eV, is highest (1.27) at the lower end of that range. Within 1.5 eV of the Fermi level it is lowest (0.35) at the upper end of that range.", "The remaining notes are on the crystal's structure and ground state.", "The crystal's relaxation began in space group F-43m with 4 atoms in the primitive cell, and didn't keep that symmetry.", "The magnetic order is undecided, since the lowest states are too close to rank with confidence.", "Against the structure on which the magnetic orders were first compared, the lowest one's relaxation strains the crystal by up to 5.7%."]}, "run_times": {"this_property": ["Our DFT code, r²SCAN single point with density of states (16 atoms, 6×6×6 k-mesh, 12×12×12 k-mesh for the density of states, spin-polarised): 93 s on 16 vCPUs (AMD EPYC)."]}}